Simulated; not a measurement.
{"formula": "CoMnCr2Se6", "space_group": "R3", "property": "band gap", "method": {"name": "HSE06, without phonons or spin–orbit coupling", "program": "dft", "known_error": "In our tests HSE06 left no gap in two magnets that are measured to have one of about 1 eV or more."}, "notes": ["The calculation keeps the crystal's symmetry, so it could miss a gap that needs orbitals or charges to order, or atoms to pair.", "The remaining notes are on the crystal's structure and ground state.", "Without a U, r²SCAN can turn an insulating sulfide or selenide with moments into a metal, as r²SCAN did GaV₄S₈ in our tests, though most such metals had no gap in HSE06 either.", "r²SCAN can give a metal moments that are too large, or that the real one lacks, and can choose the wrong order."], "caution": "The crystal's structure or ground state is in some doubt; see the notes after the results.", "values": {"band_gap_eV": 0.0}, "structure": {"cell": {"a": 6.323, "c": 16.8}, "sites": [["Co", "3a", 0, 0, 0], ["Mn", "3a", 0, 0, 0.4981], ["Cr", "3a", 0, 0, 0.1892], ["Cr", "3a", 0, 0, 0.6872], ["Se", "9b", 0.003, 0.697, 0.0904], ["Se", "9b", 0.0098, 0.3556, 0.2614]], "relaxed_in": "r²SCAN", "starting_structure": "a calculated one from the Alexandria database"}, "ground_state": {"method": "r²SCAN", "program": "dft", "energy_above_hull_meV_per_atom": 93, "band_gap_eV": 0.0, "magnetic_order": "ferromagnetic"}, "notes_on_the_results": {"notes": ["It isn't counted as a half-metal in HSE06: the minority spin has a gap of 2.17 eV, but the Fermi level lies at or beyond its lower edge.", "The remaining notes are on the crystal's structure and ground state.", "The Co and Mn ions lie on a symmetry axis and, by a rough count from the net moment, may have their d level partly filled, and no run started from a Jahn–Teller distortion that alternates from ion to ion. So r²SCAN could have missed a gap that needs such a distortion, or an order of the orbitals or charges."]}, "run_times": {"this_property": ["HSE06 single point with band energies, 2 runs (10 atoms, 98 k-points, bands at 7 k-points, spin-polarised): 6.3 to 7.7 min each on 16 vCPUs (AMD EPYC).", "PBEsol+U single point, 6 runs (10 atoms, 16 k-points, spin-polarised): 9 to 17 s each on 4 vCPUs (AMD EPYC), summing to 85 s.", "PBEsol+U search for the lowest filling of the orbitals (10 atoms, 16 k-points, spin-polarised, light settings): 2.7 min on 4 vCPUs (AMD EPYC).", "Together these used 4.0 vCPU-hours."]}}